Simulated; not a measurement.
{"formula": "Mg2PN3", "space_group": "Cmc2_1", "property": "Seebeck coefficient against doping and temperature", "of": {"carriers": "holes"}, "method": {"name": "Boltzmann equation at a constant relaxation time, on r²SCAN's bands with spin–orbit coupling", "program": "The DFT code and BoltzTraP2 26.3.1", "known_error": "In our only tests with gaps over 1 eV in r²SCAN, on three oxides and TiCoSb, whose gaps reach 2.2 eV, it fell short of all 14 measured coefficients, typically by a third."}, "notes": ["BoltzTraP2 interpolated the bands from 279 k-points that symmetry leaves distinct, and misses further points near the edges by about 1 meV.", "Each mass is that of one parabolic band with as many holes and the same conductivity or Seebeck coefficient.", "The values without an axis are for grains of all orientations side by side.", "While one sign of carrier conducts, the coefficient depends on how the relaxation time changes with energy, and not on its length. The second set of values has scattering in proportion to the density of states, which in doped crystals missed measurements by more, nearly always falling short, and sometimes had the wrong sign.", "Doping only moves the Fermi level in the static crystal's bands, which is crude at 10²¹ per cm³. Phonon drag and polarons are left out, and whether the crystal can be so doped or so heated isn't calculated.", "The remaining notes are on the crystal's structure and ground state.", "The gap in r²SCAN is typically 20 to 30% too narrow, by our tests."], "caution": "Some of these results are doubtful; see the notes after them.", "structure": {"cell": {"a": 9.724, "b": 5.653, "c": 4.707}, "sites": [["Mg", "8b", 0.1633, 0.1662, 0], ["P", "4a", 0, 0.338, 0.4778], ["N", "4a", 0, 0.3901, 0.1233], ["N", "8b", 0.1405, 0.1969, 0.5496]], "relaxed_in": "r²SCAN", "starting_structure": "a calculated one from the Materials Project"}, "values": {"net_doping_per_cm3": [1e+18, 1e+19, 1e+20, 1e+21], "seebeck_coefficient_microvolt_per_K": {"300 K": [604, 406, 216, 72], "600 K": [700, 502, 307, 136], "900 K": [760, 562, 366, 184]}, "seebeck_coefficient_with_scattering_by_density_of_states_microvolt_per_K": {"300 K": [552, 356, 170, 40], "600 K": [641, 443, 248, 76], "900 K": [692, 493, 297, 113]}, "seebeck_coefficient_by_axis_microvolt_per_K": {"a": {"300 K": [600, 402, 211, 63], "600 K": [688, 490, 294, 120], "900 K": [742, 544, 347, 163]}, "b": {"300 K": [614, 416, 225, 80], "600 K": [716, 518, 323, 153], "900 K": [782, 584, 387, 204]}, "c": {"300 K": [602, 405, 214, 72], "600 K": [698, 500, 305, 135], "900 K": [758, 560, 363, 181]}}, "conductivity_over_relaxation_time_1e18_per_ohm_m_s": {"300 K": [0.022, 0.22, 2.2, 21], "600 K": [0.021, 0.21, 2.1, 20], "900 K": [0.019, 0.19, 1.9, 18]}, "conductivity_over_relaxation_time_by_axis_1e18_per_ohm_m_s": {"a": {"300 K": [0.018, 0.18, 1.8, 16], "600 K": [0.016, 0.16, 1.6, 14], "900 K": [0.014, 0.14, 1.4, 12]}, "b": {"300 K": [0.015, 0.15, 1.5, 16], "600 K": [0.016, 0.16, 1.6, 16], "900 K": [0.016, 0.16, 1.6, 16]}, "c": {"300 K": [0.034, 0.34, 3.3, 31], "600 K": [0.032, 0.32, 3.2, 29], "900 K": [0.029, 0.29, 2.9, 27]}}, "fermi_level_below_the_valence_band_top_eV": {"300 K": [-0.12, -0.06, 0.01, 0.14], "600 K": [-0.29, -0.17, -0.05, 0.12], "900 K": [-0.49, -0.31, -0.13, 0.08]}, "conductivity_mass_in_electron_masses": {"300 K": [1.3, 1.3, 1.3, 1.3], "600 K": [1.3, 1.3, 1.3, 1.4], "900 K": [1.5, 1.5, 1.5, 1.6]}, "seebeck_mass_in_electron_masses": {"300 K": [2.4, 2.4, 2.4, 2.5], "600 K": [2.5, 2.5, 2.5, 2.7], "900 K": [2.6, 2.6, 2.7, 2.8]}, "highest_power_factor_over_relaxation_time_1e10_W_per_m_K2_s": {"300 K": 12, "600 K": 37, "900 K": 61}, "doping_at_that_power_factor_per_cm3": {"300 K": 3e+20, "600 K": 1e+21, "900 K": 1e+21}, "seebeck_coefficient_at_that_power_factor_microvolt_per_K": {"300 K": 128, "600 K": 136, "900 K": 184}, "gap_of_these_bands_eV": 4.3}, "ground_state": {"method": "r²SCAN", "program": "dft", "energy_above_hull_meV_per_atom": 0, "magnetic_order": "none"}, "notes_on_the_results": {"notes": ["The bands have a gap of 4.30 eV, against a gap of 4.30 eV without spin–orbit coupling.", "Within 0.3 eV of their top, the valence bands have maxima at the zone-boundary point k = (0, 0, 0.5) (one valley, shared by 2 bands) and at a point near k = (0, 0.67, 0) (2 valleys, 0.27 eV lower). Here k is in the reciprocal axes of the conventional cell. Valleys with a barrier of under 15 meV between them count as one.", "The highest power factor is sought among the dopings of 10¹⁷ to 10²¹ per cm³ that give the coefficient the carriers' own sign, and leave the Fermi level within 0.5 eV of the gap. At 600 and 900 K it is still rising at one of those limits."]}, "run_times": {"this_property": ["r²SCAN+SOC single point with band energies, 3 runs (12 atoms, 72 k-points): from 33 s (bands at 76 k-points) to 69 s (bands at 185 k-points) on 16 vCPUs (Intel Xeon), summing to 2.3 min.", "BoltzTraP2, band interpolation and Boltzmann transport (12 atoms, 12 bands, 279 irreducible k-points): 9 s on 4 vCPUs (AMD EPYC).", "BoltzTraP2, band interpolation and search for valleys (12 atoms, 12 bands, 279 irreducible k-points): 5 s on 4 vCPUs (AMD EPYC).", "Together these used 37 vCPU-minutes."]}}